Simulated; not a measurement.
{"material": "amorphous Si₅Se₆₃Te₃₂", "nominal_atomic_percent": {"Se": 63.0, "Si": 5.0, "Te": 32.0}, "how_its_cells_were_made": "A learned potential (a NEP) cooled 6 melts of about 100 atoms (starting temperature 1200 K) at 0.7 K/ps, under 0.3 GPa, and another, PET-MAD, annealed them. VASP, in r²SCAN+rVV10 without spin, then relaxed each glass's atoms and volume at 0 K. The melts were cooled under a load, which was chosen to bring six trial glasses near their measured densities. So fast a quench leaves more disorder than a real glass has, and the composition may really crystallise or unmix.", "cell": "Number 1 of 6. One cell's values scatter about the glass's.", "atoms_in_the_cell": {"Se": 63, "Si": 5, "Te": 32}, "structure": {"method": "A learned potential's quench, last relaxed in r²SCAN+rVV10 by our DFT code.", "cubic_cell_side_angstrom": 14.873, "positions_angstrom": {"Se": [[4.76, 3.19, 8.37], [0.58, 9.61, 2.48], [5.09, 12.12, 2.28], [2.57, 1.9, 5.46], [1.1, 11.96, 9.88], [12.75, 4.78, 9.05], [8.41, 9.14, 7.58], [3.25, 2.71, 11.93], [8.08, 9.92, 5.29], [3.72, 13.95, 11.4], [11.57, 3.4, 3.8], [7.1, 13.53, 10.0], [0.83, 6.15, 4.04], [7.67, 5.85, 11.04], [12.51, 14.18, 10.87], [2.22, 14.68, 6.54], [7.15, 10.54, 14.55], [11.3, 12.43, 4.47], [0.32, 6.31, 10.56], [4.32, 5.0, 5.07], [3.03, 8.66, 10.07], [4.92, 1.15, 11.41], [5.9, 3.02, 1.91], [11.02, 10.25, 11.29], [14.77, 2.33, 2.24], [11.74, 7.18, 1.26], [9.67, 6.93, 10.42], [12.38, 14.42, 14.66], [9.5, 0.61, 3.31], [1.99, 7.79, 13.72], [14.7, 13.1, 2.22], [0.94, 0.0, 13.92], [10.16, 12.0, 12.75], [9.17, 3.22, 1.13], [1.89, 10.58, 0.64], [3.1, 8.62, 5.11], [1.91, 14.22, 2.48], [5.3, 12.15, 6.69], [3.53, 7.08, 1.73], [7.65, 6.98, 7.34], [6.72, 14.82, 14.28], [12.11, 6.91, 8.25], [2.14, 5.83, 7.65], [10.08, 6.79, 4.65], [3.26, 12.66, 3.62], [8.31, 4.77, 4.5], [13.92, 5.19, 14.0], [7.97, 3.57, 10.57], [10.18, 1.84, 12.81], [1.93, 3.0, 9.98], [11.86, 1.19, 7.64], [6.82, 6.1, 3.21], [6.71, 8.63, 13.24], [6.82, 2.61, 4.87], [5.37, 7.04, 8.16], [9.17, 14.32, 9.18], [13.89, 11.53, 13.49], [13.24, 4.12, 2.27], [14.18, 7.86, 7.48], [8.65, 12.56, 1.93], [6.88, 9.32, 10.99], [2.58, 4.88, 1.27], [11.63, 14.63, 3.65]], "Si": [[1.99, 7.94, 3.21], [4.34, 5.18, 7.35], [2.56, 6.41, 5.5], [12.21, 13.02, 12.87], [14.39, 13.36, 14.83]], "Te": [[13.29, 9.15, 5.43], [14.28, 7.38, 0.65], [10.89, 3.45, 7.69], [0.14, 2.35, 4.85], [11.52, 6.14, 12.12], [14.11, 11.73, 6.26], [1.41, 5.56, 12.9], [13.76, 8.18, 11.42], [8.2, 4.82, 14.26], [3.08, 13.43, 13.77], [10.07, 12.35, 7.83], [9.14, 14.23, 0.0], [9.46, 10.21, 1.41], [4.67, 4.18, 0.0], [11.4, 2.92, 14.85], [7.3, 3.38, 8.1], [4.77, 10.53, 10.33], [12.51, 1.83, 11.57], [5.55, 0.5, 1.58], [0.39, 0.92, 10.32], [5.4, 14.18, 8.2], [10.76, 8.15, 13.99], [1.59, 11.14, 7.56], [8.12, 6.92, 1.18], [1.36, 9.87, 11.57], [4.43, 10.18, 0.62], [7.53, 12.36, 5.4], [12.05, 10.78, 2.69], [14.76, 0.57, 7.58], [11.94, 5.39, 5.41], [8.83, 1.39, 5.73], [12.22, 11.33, 9.29]]}}, "density": {"method": "The volume that VASP's r²SCAN+rVV10 gave after the learned potential's quench.", "known_error": "It was about 4% under the measured density in 32 chalcogenide glasses and films.", "g_per_cm3": 4.64}, "thermal_conductivity": {"method": "Calculated by the harmonic theory of Allen and Feldman, in r²SCAN+rVV10 without spin, by our plane-wave PAW DFT code. That relaxed the cell's atoms again at its volume, to 0.003 eV/Å, and found its force constants by perturbation theory, at 300 eV and Γ. They were interpolated to 4×4×4 wavevectors. The long-ranged forces of the Born charges are left out in this cell, where the filled and empty levels at that k-point, which may be a defect's, lie within 0.5 eV, and the levels there are smeared by 0.05 eV. A mode's diffusivity sums its couplings to the others by the heat flux, and we gave that sum's delta function a Gaussian's standard deviation of 0.31 meV, which is four spacings of the lower half of the modes. The modes have Bose–Einstein statistics, and the structure is frozen at every temperature. Anharmonicity, the long free paths of sound waves, any electrons' heat and a film's interfaces are left out.", "known_error": "It usually reads low, and it failed its check on changes. For about 35 chalcogenide glasses and films at room temperature, it gave a median of about 0.75 of the measured value, and 0.6 to 1.15 for eight in ten. Most bulk selenides read about 0.7, as did Ge₂Sb₂Te₅, the best-measured film, while one laboratory's films and two Te-rich glasses mostly read high. It followed the changes among bulk Ge–Ga–Se glasses, but among like tellurides it did worse than assuming none. Other temperatures are unchecked, and many such glasses soften or crystallise below 600 K.", "at_300_k_w_per_m_k": 0.124, "along_x_y_and_z_at_300_k_w_per_m_k": [0.131, 0.108, 0.132], "by_temperature_w_per_m_k": {"100 K": 0.117, "150 K": 0.121, "200 K": 0.122, "250 K": 0.123, "300 K": 0.124, "400 K": 0.124, "500 K": 0.124, "600 K": 0.124}}, "run_times": ["r²SCAN+rVV10 relaxation, perturbation theory and Allen–Feldman sums in our DFT code (100 atoms): 3,226 s on 16 vCPUs (AMD EPYC)."]}